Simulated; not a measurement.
{"formula": "Gd4MgRh", "space_group": "F-43m", "property": "surface energy and work function", "of": {"face": "(1 0 0)", "terminations": ["2 Mg, with Gd at 0.22 Å and 4 Gd at 1.07 Å beneath it as cut", "2 Rh, with 2 Gd at 0.15 Å beneath it as cut"]}, "method": {"name": "r²SCAN on a slab", "program": "dft", "known_error": "In our r²SCAN tests on four faces of Fe and Ni, work functions were 0.25 to 1.0 eV too low, and Fe's mean surface energy matched measurement; other magnets' are untested."}, "notes": ["The slab was started in the crystal's magnetic order, and no other was tried at the face.", "The surface stress is rough: in our test on one face of a metal, it went from 0.8 to 1.9 N/m with the mesh and the thickness.", "The moments are sizes, for each element's outermost atoms, however deep those lie. Each is within a sphere whose radius is about 0.4 of its atom's shortest bond, so a change in that bond at the face changes the value by that alone.", "The slab's two sides differ, so its energy and stress are their means, and any pair of numbers is in the order of the terminations.", "The slab is bare and stoichiometric. A learned potential (PET-OMat, with Tb for Gd) chose its cut and starting positions, from which r²SCAN relaxed it, with its middle held. A reconstruction may have been missed, and no other thickness was tried.", "The remaining notes are on the crystal's structure and ground state.", "r²SCAN can choose the wrong magnetic order in a metal."], "caution": "The crystal's structure or ground state is in some doubt; see the notes after the results.", "structure": {"cell": {"a": 13.855}, "sites": [["Gd", "16e", 0.0959, 0.0959, 0.0959], ["Gd", "24f", 0.3133, 0, 0], ["Gd", "24g", 0.5621, 0.25, 0.25], ["Mg", "16e", 0.329, 0.329, 0.329], ["Rh", "16e", 0.8914, 0.8914, 0.8914]], "relaxed_in": "r²SCAN", "starting_structure": "a calculated one from the Materials Project", "slab": {"atoms": 48, "thickness_A": 13.9, "surface_cell": {"a": 9.78, "b": 9.81, "gamma": 90.0}}}, "values": {"mean_surface_energy_J_per_m2": 1.06, "work_function_eV": [3.39, 3.24], "mean_tensile_surface_stress_averaged_over_directions_N_per_m": 0.5, "outer_atoms_move_out_from_slab_middle_A": [{"Mg": -0.09}, {"Rh": -0.29}], "moment_within_spheres_of_topmost_atoms_μB": [{"Gd": 7.6}, {"Gd": 7.07}], "their_moment_within_spheres_in_the_crystal_μB": [{"Gd": 7.45}, {"Gd": 7.12}]}, "ground_state": {"method": "r²SCAN", "program": "dft", "energy_above_hull_meV_per_atom": 0, "magnetic_order": "ferrimagnetic", "kind_of_order_is_decided_in_this_method": false}, "notes_on_the_results": {"notes": ["The cut breaks 18.8 Gd–Gd (3.55 to 3.74 Å), 12.5 Gd–Mg (3.34 to 3.60 Å) and 6.3 Gd–Rh (2.84 to 3.59 Å) bonds per nm², for the two new faces together.", "Another cut of this face gives 1.02 J/m², as the mean of its two sides.", "The remaining notes are on the crystal's structure and ground state.", "The magnetic order is undecided, since the lowest states are too close to rank with confidence.", "In its magnetic order, a distortion strains the crystal by up to 0.4% and shifts atoms by up to 0.05 Å, which is averaged out in the structure that is given."]}, "run_times": {"this_property": ["The learned potential PET-OMat, first guess at the structure, which DFT may not use (24 atoms): 8 s on 4 vCPUs (AMD EPYC).", "The learned potential PET-OMat, screening and relaxations of candidate slabs, 3 runs (at most 96 atoms): from 58 s (1 face) to 2.6 min (8 faces) on 16 vCPUs (AMD EPYC), summing to 5.5 min.", "r²SCAN relaxation in a fixed cell, 3 runs (48 atoms, 16 k-points, spin-polarised, cell with vacuum): from 12 min (7 steps) to 22 min (6 steps) on 16 vCPUs (Intel Xeon), summing to 53 min.", "r²SCAN relaxation in a fixed cell (72 atoms, 12 k-points, spin-polarised, cell with vacuum, 6 steps): 12 min on 32 vCPUs (Intel Xeon).", "r²SCAN single point, 5 runs (spin-polarised): from 13 min to 16 min (both of those: 48 atoms, 36 k-points, cell with vacuum) on 16 vCPUs (Intel Xeon), summing to 73 min.", "r²SCAN single point, 2 runs (spin-polarised): 8.5 min (72 atoms, 24 k-points, cell with vacuum) and 12 min (24 atoms, 336 k-points) on 32 vCPUs.", "Together these used 52 vCPU-hours.", "These runs were for 4 cuts of its faces together."]}}